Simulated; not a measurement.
{"molecule": "TiHCl2", "what": "How dichlorohydridotitanium ionises, takes up an electron and breaks into ions, in the gas", "formula": "HCl2Ti", "about": "Each species is calculated as one molecule in vacuum, in its lowest form found. Molecules are chosen to fill series, and some have never been made.", "series": ["The ions of MHCl2, in the gas", "The ions of TiCl2X, in the gas", "The ions of TiHₙCl2, in the gas", "The ions of TiH₃₋ₙClₙ, in the gas", "The ions of TiHClₙ, in the gas", "Ions by the loss of H from MHCl2, in the gas", "Ions by the loss of X from TiCl2X, in the gas", "Ions by the loss of H from TiH₃₋ₙClₙ, in the gas", "Ions by the loss of H from TiHClₙ, in the gas", "Ions by the loss of Cl from MHCl2, in the gas", "Ions by the loss of Cl from TiCl2X, in the gas", "Ions by the loss of Cl from TiHₙCl2, in the gas", "Ions by the loss of Cl from TiH₃₋ₙClₙ, in the gas", "Ions by the loss of Cl from TiHClₙ, in the gas"], "method": {"program": "PySCF 2.15.1, with density fitting. Our own code converges most of its orbitals, by direct minimisation, moves the atoms, and does some of its sums in a faster order.", "structures": "Relaxed in ωB97X-D3(BJ) and def2-TZVP (def2-SVP on C and H past 12 atoms), with core potentials beyond Kr, and with diffuse s and p functions for an anion. Differences of its forces gave the harmonic vibrations. Hirshfeld's charges and spins rest on spherical, spin-restricted Hartree–Fock atoms in their ground configurations, with fractional fillings.", "search": "A neutral's shapes, conformers and spins were searched with the learned potential OrbMol-v2, and then with DFT. Each ion was relaxed in its likely spins, first in def2-SVP, from the neutral's structure, from forms that the potential proposed and, with up to 8 atoms, from stretched and bent ones. It's the lowest form that any start reached, even if its bonds changed. Other isomers weren't searched for, and may lie lower.", "energies": "Differences of single points on those structures, with all electrons and scalar relativity (X2C), in x2c-TZVPPall with diffuse s, p and d functions (on H, x2c-TZVPall with a diffuse s). Each electronic state is the lowest found in ωB97X-D3(BJ), and the other methods start from it. Open shells are unrestricted, and so is a singlet where that was found to lower it. The main method is ωB97M-V, whose VV10 term is added after convergence, and B2GP-PLYP is a double hybrid. Each species has the spin that is lowest in ωB97M-V, unless all three other functionals put another lower. PBE0, and r²SCAN more so, tend to spread a hole or an extra electron too widely, which makes such ions too stable. An anion counts only if it holds its electron, in ωB97M-V and at its own structure, since the energy of one that doesn't depends on the basis.", "CCSD(T)": "On BHandHLYP's determinant of the same state, in x2c-QZVPPall with diffuse s to f functions (on H, x2c-TZVPPall with diffuse s and p). The empty orbitals are cut to the natural ones with fillings over about 10⁻⁴, and MP2 adds the rest. The valence is correlated, with the outer core of groups 1 to 12 and the filled d shell of groups 13 and 14. It isn't extrapolated to a complete basis.", "shared_terms": "Every method's value includes the same spin–orbit shift, from two-component X2C with Boettger's screening, in a split-valence basis, with 30% exact and 70% non-collinear Slater exchange, whose spin part is scaled where a transition metal's spin would otherwise change. In tests that scaling itself lowered a state by up to 0.14 eV (2% of an ionisation energy), and which states had it isn't recorded. The shift can also miss much of a degenerate level's lowering, which matters most in small radicals of heavy metals. Adiabatic values and thresholds are for 0 K, with the same unscaled zero-point energies. Vertical ones have none. An affinity is positive where the anion lies below the neutral.", "neutrals_whose_search_was_refined_in_PBE0-D3(BJ)_in_dft": ["TiHCl2", "TiCl2"]}, "checks_against_measurements": ["On 24 measured vertical ionisation energies of transition metals' compounds (d⁰ and d¹⁰ halides and oxides, metallocenes and two carbonyls), ωB97M-V is off by a mean of 0.22 eV (2.3%), which passes the limit of 5% that was set beforehand, as do its trends. It had no case like this one, so this counts as unchecked.", "On 23 measured adiabatic ionisation energies of transition metals' compounds (small oxides, carbonyls, Cp compounds and three monofluorides), ωB97M-V is off by a mean of 0.22 eV (2.9%), which passes the limit of 5% that was set beforehand, as do its trends. It had no case like this one, so this counts as unchecked.", "On 36 measured adiabatic electron affinities of transition metals' compounds (mostly oxides and carbonyls, with only two halides), ωB97M-V is off by a mean of 0.20 eV (9.8%), which passes the limit of 12% that was set beforehand, as do its trends. It had no case like this one, so this counts as unchecked.", "On 14 measured vertical detachment energies (two thirds of them of metal halides' closed-shell anions), ωB97M-V is off by a mean of 0.13 eV (2.7%), but that is too few to judge. It gave no value for 1 more. Its mean signed error is -2.0%, and its largest is 0.22 eV. Its differences between related molecules are 17% off, and 5 of the 5 that are clearly not zero have the right sign. The other methods' mean errors are PBE0-D3(BJ) 11.1% on 14, r²SCAN-D4 15.0% on 14, B2GP-PLYP-D3(BJ) 5.4% on 14, CCSD(T) 1.2% on 14.", "On 16 measured thresholds of dissociative ionisation (of halomethanes, three hydrides and three carbonyls), ωB97M-V is off by a mean of 0.25 eV (2.1%), which passes the limit of 3% that was set beforehand, as do its trends. It had no case like this one, so this counts as unchecked.", "Vertical affinities and the other thresholds have no check of their own."], "check_of_the_search": "120 of these molecules, of up to 25 atoms, were drawn at random and calculated again from other starts, with twice the search. Of 63 main-group ones, 59 kept their ionisation energies and adiabatic affinity within 0.05 eV (about 0.5% of an ionisation energy), and in 1 a value changed by over 0.2 eV or only one search found the ion. Of 57 with a transition metal, 54 kept their ionisation energies and adiabatic affinity within 0.05 eV (about 0.5% of an ionisation energy), and in none a value changed by over 0.2 eV or only one search found the ion.", "check_in_a_second_code": "Psi4 1.11 repeated ωB97M-V's single points for 56 small molecules drawn at random, from its own first guess and with no search for the electronic state. Of 99 adiabatic ionisation energies and affinities, 88 agree within 0.02 eV (about 0.2% of an ionisation energy, or 1% of an affinity), and 9 differ by over 0.1 eV. In 8 of those Psi4's total energies are the higher, as they would be if it stopped in a higher state. The median difference is 0.3 meV. ", "doubts": ["Some of these results are doubtful; see the notes after them."], "ionisation": {"vertical_ionisation_energy": {"eV": {"ωB97M-V": 9.29, "PBE0-D3(BJ)": 9.14, "r²SCAN-D4": 8.85, "B2GP-PLYP-D3(BJ)": 9.03, "CCSD(T)": 9.06}, "agreement": "They agree on its sign, and span 0.44 eV (5% of ωB97M-V's).", "of_which_eV": {"spin–orbit": 0.0}}, "adiabatic_ionisation_energy": {"eV": {"ωB97M-V": 8.83, "PBE0-D3(BJ)": 8.69, "r²SCAN-D4": 8.43, "B2GP-PLYP-D3(BJ)": 8.57, "CCSD(T)": 8.56}, "agreement": "They agree on its sign, and span 0.40 eV (5% of ωB97M-V's).", "of_which_eV": {"zero-point": 0.05, "spin–orbit": 0.0}}, "the_ion's_relaxation_from_the_neutral's_structure_in_ωB97M-V_eV": -0.51, "the_orbital_that_is_emptied_in_ωB97M-V": {"percent_on": {"Ti 3d": 76, "Ti 4s": 13, "beyond the free atoms' filled and partly filled shells": 6}, "rms_radius_Å": 1.2, "without_that_electron_it_is_a": "singlet"}}, "attachment": {"vertical_electron_affinity": {"eV": {"ωB97M-V": 1.55, "PBE0-D3(BJ)": 1.54, "r²SCAN-D4": 1.44, "B2GP-PLYP-D3(BJ)": 1.44, "CCSD(T)": 1.48}, "agreement": "They agree on its sign, and span 0.11 eV (7% of ωB97M-V's).", "of_which_eV": {"spin–orbit": 0.0}}, "adiabatic_electron_affinity": {"eV": {"ωB97M-V": 1.9, "PBE0-D3(BJ)": 1.81, "r²SCAN-D4": 1.7, "B2GP-PLYP-D3(BJ)": 1.74, "CCSD(T)": 1.72}, "agreement": "They agree on its sign, and span 0.20 eV (11% of ωB97M-V's).", "of_which_eV": {"zero-point": 0.03, "spin–orbit": 0.0}}, "anion's_vertical_detachment_energy": {"eV": {"ωB97M-V": 2.25, "PBE0-D3(BJ)": 2.18, "r²SCAN-D4": 2.06, "B2GP-PLYP-D3(BJ)": 2.12, "CCSD(T)": 2.13}, "agreement": "They agree on its sign, and span 0.19 eV (8% of ωB97M-V's).", "of_which_eV": {"spin–orbit": 0.0}}, "the_ion's_relaxation_from_the_neutral's_structure_in_ωB97M-V_eV": -0.32, "the_extra_electron's_orbital_in_the_relaxed_anion_in_ωB97M-V": {"percent_on": {"Ti 3d": 92, "beyond the free atoms' filled and partly filled shells": 5}, "rms_radius_Å": 1.1, "without_that_electron_it_is_a": "doublet"}}, "breaking": {"a_threshold_is": "The least energy that an electron has to bring, for two parts at rest in their lowest forms. An ion can appear later than that, since no barrier or rate of breaking is calculated, and attachment happens only at the molecule's resonances, which aren't calculated either. A negative threshold means that the step gives out energy. To break a bond into neutrals or an ion pair, an electron usually has to excite the molecule first, which can take several eV more than the energy given. Only the breaks that are listed were calculated, and another, such as one within a ligand or the loss of H2 or HX, may need less.", "breaks": [{"parts": [{"species": "TiCl2", "name": "titanium dichloride", "spins": {"TiCl2": "triplet"}, "notes": ["Its ions weren't calculated here."]}, {"species": "H", "name": "hydrogen atom", "spins": {"H": "doublet", "H⁺": "singlet", "H⁻": "singlet"}, "in_ωB97M-V_eV": {"adiabatic ionisation energy": 13.45, "adiabatic electron affinity": 0.76}}], "thresholds": [{"bond dissociation energy at 0 K": "TiHCl2 → TiCl2 + H", "eV": {"ωB97M-V": 2.41, "PBE0-D3(BJ)": 2.33, "r²SCAN-D4": 2.5, "B2GP-PLYP-D3(BJ)": 2.34, "CCSD(T)": 2.51}, "agreement": "They agree on its sign, and span 0.18 eV (7% of ωB97M-V's).", "of_which_eV": {"zero-point": -0.16, "spin–orbit": 0.0}}, {"dissociative ionisation": "e⁻ + TiHCl2 → TiCl2 + H⁺ + 2 e⁻", "eV": {"ωB97M-V": 15.87, "PBE0-D3(BJ)": 15.97, "r²SCAN-D4": 16.11, "B2GP-PLYP-D3(BJ)": 15.92, "CCSD(T)": 16.11}, "agreement": "They agree on its sign, and span 0.24 eV (2% of ωB97M-V's).", "of_which_eV": {"zero-point": -0.16, "spin–orbit": 0.0}, "dissociation_energy_of_TiHCl2⁺_into_these_in_ωB97M-V_eV": 7.04}, {"dissociative attachment": "e⁻ + TiHCl2 → TiCl2 + H⁻", "eV": {"ωB97M-V": 1.65, "PBE0-D3(BJ)": 1.75, "r²SCAN-D4": 1.82, "B2GP-PLYP-D3(BJ)": 1.83, "CCSD(T)": 1.79}, "agreement": "They agree on its sign, and span 0.18 eV (11% of ωB97M-V's).", "of_which_eV": {"zero-point": -0.16, "spin–orbit": 0.0}, "dissociation_energy_of_TiHCl2⁻_into_these_in_ωB97M-V_eV": 3.55}]}, {"parts": [{"species": "TiHCl", "name": "chlorohydridotitanium", "spins": {"TiHCl": "triplet", "TiHCl⁺": "doublet", "TiHCl⁻": "quartet"}, "in_ωB97M-V_eV": {"adiabatic ionisation energy": 7.81}}, {"species": "Cl", "name": "chlorine atom", "spins": {"Cl": "doublet", "Cl⁺": "triplet", "Cl⁻": "singlet"}, "in_ωB97M-V_eV": {"adiabatic ionisation energy": 12.99, "adiabatic electron affinity": 3.59}}], "thresholds": [{"bond dissociation energy at 0 K": "TiHCl2 → TiHCl + Cl", "eV": {"ωB97M-V": 4.58, "PBE0-D3(BJ)": 4.62, "r²SCAN-D4": 4.8, "B2GP-PLYP-D3(BJ)": 4.66, "CCSD(T)": 4.77}, "agreement": "They agree on its sign, and span 0.22 eV (5% of ωB97M-V's).", "of_which_eV": {"zero-point": -0.07, "spin–orbit": -0.04}}, {"dissociative ionisation": "e⁻ + TiHCl2 → TiHCl⁺ + Cl + 2 e⁻", "eV": {"ωB97M-V": 12.39, "PBE0-D3(BJ)": 12.41, "r²SCAN-D4": 12.53, "B2GP-PLYP-D3(BJ)": 12.47, "CCSD(T)": 12.55}, "agreement": "They agree on its sign, and span 0.16 eV (1% of ωB97M-V's).", "of_which_eV": {"zero-point": -0.04, "spin–orbit": -0.04}, "dissociation_energy_of_TiHCl2⁺_into_these_in_ωB97M-V_eV": 3.57}, {"dissociative ionisation": "e⁻ + TiHCl2 → TiHCl + Cl⁺ + 2 e⁻", "eV": {"ωB97M-V": 17.57, "PBE0-D3(BJ)": 17.59, "r²SCAN-D4": 17.83, "B2GP-PLYP-D3(BJ)": 17.54, "CCSD(T)": 17.67}, "agreement": "They agree on its sign, and span 0.29 eV (2% of ωB97M-V's).", "of_which_eV": {"zero-point": -0.07, "spin–orbit": -0.01}, "dissociation_energy_of_TiHCl2⁺_into_these_in_ωB97M-V_eV": 8.74}, {"dissociative attachment": "e⁻ + TiHCl2 → TiHCl⁻ + Cl", "eV": {"ωB97M-V": 3.67, "PBE0-D3(BJ)": 3.6, "r²SCAN-D4": 3.72, "B2GP-PLYP-D3(BJ)": 3.82, "CCSD(T)": 3.91}, "agreement": "They agree on its sign, and span 0.31 eV (8% of ωB97M-V's).", "of_which_eV": {"zero-point": -0.1, "spin–orbit": -0.04}, "dissociation_energy_of_TiHCl2⁻_into_these_in_ωB97M-V_eV": 5.56}, {"dissociative attachment": "e⁻ + TiHCl2 → TiHCl + Cl⁻", "eV": {"ωB97M-V": 0.99, "PBE0-D3(BJ)": 1.1, "r²SCAN-D4": 1.23, "B2GP-PLYP-D3(BJ)": 1.15, "CCSD(T)": 1.25}, "agreement": "They agree on its sign, and span 0.26 eV (26% of ωB97M-V's).", "of_which_eV": {"zero-point": -0.07, "spin–orbit": 0.0}, "dissociation_energy_of_TiHCl2⁻_into_these_in_ωB97M-V_eV": 2.89}, {"ion pair": "e⁻ + TiHCl2 → TiHCl⁺ + Cl⁻ + e⁻", "eV": {"ωB97M-V": 8.81, "PBE0-D3(BJ)": 8.89, "r²SCAN-D4": 8.96, "B2GP-PLYP-D3(BJ)": 8.97, "CCSD(T)": 9.03}, "agreement": "They agree on its sign, and span 0.22 eV (2% of ωB97M-V's).", "of_which_eV": {"zero-point": -0.04, "spin–orbit": 0.0}}]}], "notes": ["Some or all of the channels that give an ion of TiCl2 are missing here, and they may need much less than those given."]}, "structures": [{"species": "TiHCl2", "spin": "doublet", "⟨S²⟩_in_ωB97M-V": 0.75, "in_ωB97X-D3(BJ)": {"parts": [{"part": "Ti", "count": 1, "Hirshfeld_charge_e": 0.51, "Hirshfeld_spin": 1.01}, {"part": "H", "count": 1, "distances_Å": {"Ti–H": 1.712}, "Hirshfeld_charge_e": -0.15, "Hirshfeld_spin": -0.02}, {"part": "Cl", "count": 2, "distances_Å": {"Ti–Cl": 2.199}, "Hirshfeld_charge_e": -0.18, "Hirshfeld_spin": 0.0}], "angles_degrees": {"Cl–Ti–Cl": [128], "Cl–Ti–H": [116]}, "zero_point_energy_eV": 0.21, "harmonic_wavenumbers_cm⁻¹": "91 97 412 424 583 1778", "atoms_Å": "Ti 0.000 0.000 0.000; H -0.375 0.708 -1.513; Cl -1.621 -0.008 1.485; Cl 2.045 -0.779 0.216"}}, {"species": "TiHCl2⁺", "spin": "singlet", "spins_relaxed": ["singlet", "triplet"], "electronic_energies_of_other_low_spins_over_this_one_eV": {"triplet": {"ωB97M-V": 0.05, "PBE0-D3(BJ)": 0.22, "r²SCAN-D4": 0.7, "B2GP-PLYP-D3(BJ)": 0.42}}, "starts_relaxed": {"by the learned potential": 40, "by DFT": 18}, "in_ωB97X-D3(BJ)": {"parts": [{"part": "Ti", "count": 1, "Hirshfeld_charge_e": 0.89}, {"part": "H", "count": 1, "distances_Å": {"Ti–H": 1.625}, "Hirshfeld_charge_e": -0.02}, {"part": "Cl", "count": 2, "distances_Å": {"Ti–Cl": 2.085}, "Hirshfeld_charge_e": 0.07}], "angles_degrees": {"Cl–Ti–Cl": [112], "Cl–Ti–H": [97]}, "zero_point_energy_eV": 0.256, "harmonic_wavenumbers_cm⁻¹": "131 370 513 539 628 1955", "atoms_Å": "Ti 0.000 0.000 0.000; H -0.528 -0.183 -1.526; Cl -1.677 -0.780 0.963; Cl 1.566 -1.375 -0.087"}}, {"species": "TiHCl2⁻", "spin": "triplet", "⟨S²⟩_in_ωB97M-V": 2.0, "spins_relaxed": ["singlet", "triplet"], "electronic_energies_of_other_low_spins_over_this_one_eV": {"singlet": {"ωB97M-V": 0.3, "PBE0-D3(BJ)": 0.3, "r²SCAN-D4": 0.24, "B2GP-PLYP-D3(BJ)": 0.31, "note": "This is a mixture of spins (⟨S²⟩ is 0.91 in ωB97M-V), so the pure singlet's gap may differ much. It's probably about twice as large."}}, "starts_relaxed": {"by the learned potential": 40, "by DFT": 16}, "in_ωB97X-D3(BJ)": {"parts": [{"part": "Ti", "count": 1, "Hirshfeld_charge_e": 0.06, "Hirshfeld_spin": 1.92}, {"part": "H", "count": 1, "distances_Å": {"Ti–H": 1.811}, "Hirshfeld_charge_e": -0.26, "Hirshfeld_spin": 0.02}, {"part": "Cl", "count": 1, "distances_Å": {"Ti–Cl": 2.349}, "Hirshfeld_charge_e": -0.39, "Hirshfeld_spin": 0.02}, {"part": "Cl", "count": 1, "distances_Å": {"Ti–Cl": 2.363}, "Hirshfeld_charge_e": -0.41, "Hirshfeld_spin": 0.04}], "angles_degrees": {"Cl–Ti–Cl": [129], "Cl–Ti–H": [110, 121]}, "zero_point_energy_eV": 0.183, "harmonic_wavenumbers_cm⁻¹": "88 230 297 356 474 1507", "atoms_Å": "Ti 0.000 0.000 0.000; H -0.312 0.675 -1.651; Cl -1.688 -0.044 1.633; Cl 2.235 -0.750 0.160"}}], "notes_on_the_results": {"doubts": ["The triplet of TiHCl2⁺ lies too close to its singlet to be sure of its spin.", "The methods disagree on the spin of TiHCl⁻: the doublet is lower in ωB97M-V, by up to 0.10 eV. The relaxed TiHCl⁻ is taken as the quartet in every method."]}, "run_times": ["ωB97X-D3(BJ) relaxations of a neutral species, with its vibrations, and its single points in four functionals and with spin–orbit coupling, and its ions at that structure, its Hartree–Fock orbitals and its dipole in small fields, in PySCF, 4 runs (1 to 4 atoms): 6 to 712 s each on 4 vCPUs (AMD EPYC).", "CCSD(T) in a quadruple-zeta basis, in PySCF, 7 runs (3 to 4 atoms): 36 to 511 s each on 8 vCPUs (AMD EPYC, Intel Xeon).", "search over the ions' shapes, conformers and spins, with the learned potential OrbMol-v2, 2 runs (3 to 4 atoms): 29 to 30 s each on 4 vCPUs (AMD EPYC, Intel Xeon).", "ωB97X-D3(BJ) relaxations of a cation, with its vibrations, and its single points in four functionals and with spin–orbit coupling, in PySCF, 4 runs (1 to 4 atoms): 4 to 937 s each on 4 vCPUs (AMD EPYC).", "ωB97X-D3(BJ) relaxations of an anion, with its vibrations, and its single points in four functionals and with spin–orbit coupling, in PySCF, 4 runs (1 to 4 atoms): 4 to 606 s each on 4 vCPUs (AMD EPYC).", "ωB97X-D3(BJ) relaxations of a neutral species, with its vibrations, and its single points in four functionals and with spin–orbit coupling, in PySCF (3 atoms): 227 s on 4 vCPUs (AMD EPYC).", "CCSD(T) in a quadruple-zeta basis, in PySCF, 9 runs (1 to 3 atoms): 4 to 230 s each on 4 vCPUs (AMD EPYC).", "search over shapes, conformers and spins, with the learned potential OrbMol-v2 (3 atoms): 14 s on 4 vCPUs (AMD EPYC)."]}